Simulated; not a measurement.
{"subject": "β-Ga₂O₃ with La on 8.33% of the Ga sites (3.2×10²¹ cm⁻³)", "series": ["Dopants on 8.33% of the Ga sites of β-Ga₂O₃ (3.2×10²¹ cm⁻³)", "La on Ga in β-Ga₂O₃"], "host": {"name": "β-Ga₂O₃", "space_group": "C2/m", "conventional_vectors_ang": {"a": [12.256, 0.0, 0.005], "b": [0.0, 3.04, 0.0], "c": [-1.389, 0.0, 5.641]}, "about": "Its lattice was relaxed beforehand in our DFT code, with r²SCAN.", "conduction_edge_at": "Γ", "valence_edge_at": "a point 0.70 Å⁻¹ from Γ"}, "cell": {"about": "One neutral dopant in a periodic cell with the undoped lattice, so the dopants form an ordered array, all of them substitutional, with no pairs, clusters or compensating defects. It doesn't show whether so much can be dissolved, or how much of it would be active in a real sample. In particular, one neutral dopant can't form a negative DX centre by taking another's electron.", "formula": "Ga11O18La", "nearest_dopants_apart_ang": 5.8, "vectors_ang": [[-1.389, 0.0, 5.641], [6.128, 4.56, 0.002], [-6.128, 4.56, -0.002]]}, "structure": {"method": "r²SCAN in VASP 6.6.1 (our patched build), on a k-mesh of 4×4×4, shifted off Γ, with our own optimiser. PBEsol first relaxed 12 starts with no symmetry in a cell of 60 atoms: the dopant on each of the 2 distinct sites, and on the best one or two, with its neighbours moved out or in, with a bond broken in either of two ways, and shaken. r²SCAN then relaxed the lowest few there, each with the symmetry that it nearly had, and the best once more with no symmetry and a bond stretched. The lowest, and up to three others that might be lower at this concentration, were then relaxed in this cell. A form with less symmetry is taken only if it's lower by about 0.03 eV. In r²SCAN, a dopant whose valence differs from the replaced atom's began with a moment, and unless one is given lost it, or was lower without it. A hybrid's own relaxation, which wasn't run, might trap a carrier that this leaves free.", "site": "Ga 4i, beside 6 O", "point_group": "m", "keeps_the_site's_symmetry": true, "dopant's_move_ang": 0.41, "bonds_ang": ["O 2.234", "O 2.260", "O 2.260", "O 2.399", "O 2.428", "O 2.428"], "the_replaced_atom's_bonds_ang": ["O 1.938", "O 1.945", "O 1.945", "O 2.012", "O 2.073", "O 2.073"], "atoms_near_the_dopant_ang": ["La 0.000 0.000 0.000", "O 2.227 0.000 -0.179", "O -0.697 1.931 0.946", "O -0.697 -1.930 0.946", "O -2.094 0.000 -1.171", "O 0.080 -1.641 -1.787", "O 0.080 1.641 -1.787", "O 0.901 0.000 2.567"], "notes": ["Here the host is distorted throughout the cell, which changes its bands too."]}, "lattice_strain": {"method": "r²SCAN in VASP 6.6.1 (our patched build): the doped cell's stress, less the undoped cell's and corrected for the plane waves' cutoff and the forces left on its atoms, over the host's stiffness. This is the strain that would free the cell, to first order, averaged over the dopant's orientations. It includes the free carriers' own effect. The bands below are at the undoped lattice, and the gap's further change is the undoped host's under this strain, in r²SCAN.", "known_error": "Against measured lattices, for 17 dopants in Si, Ge, diamond, GaAs, GaSb and two oxides, the median error in the strain over the dopants' density was 0.25 Å³, or 9%, with every sign right, which passed our check. In those oxides, Nb's in SrTiO₃ was 1% too large, and Sn's in In₂O₃ 37% too small. It has no layered host.", "mean_linear_strain_percent": 1.846, "by_axis_percent": {"along a": 1.243, "along b": 2.88, "normal to a and b": 1.415}, "linear_strain_over_the_dopants'_density_ang3": 5.82, "gap's_further_change_eV": -0.443}, "bands": {"method": "Each method is a self-consistent run in VASP 6.6.1 (our patched build) on the structure above, with a Gaussian smearing of 0.08 eV and no spin–orbit coupling. Our own script unfolds its orbitals by projecting them on the host's Bloch states. A doped cell's band edge is where most of the weight of the host's edge state has gone, so the dopant's own states may lie in the gap beyond it. Where the dopant splits degenerate states, an edge or valley is the mean of those that fold onto one k-point of the cell. Changes are from the same cell with no dopant, and an edge's own shift is against the mean potential at the cores of the host's atoms beyond the dopant's neighbours. A share on an atom is that of the weight within all the atoms' spheres. Carriers count as free where over half of their orbital (or 35%, if that gives a whole number of them) lies on the host's few states nearest the edge, or nearly all on its nearest dozen, and the edge itself holds some. Two filled orbitals that share one such state evenly count as one. The plane waves reach 430 eV, with the PAW files Ga_d_GW, La_GW and O_GW. The array folds host states near the conduction edge onto each other, and the dopant's self-consistent potential mixes them. The scattering potential is the root-mean-square matrix element between those that first become nearly level, about 1.74 eV from the edge and 0.87 Å⁻¹ apart, times the cell's volume. Where a second band is nearly level at the same wavevector, the mean includes the element with it too, which may be zero by symmetry. In the Born approximation the rate of scattering between them goes as its square. It isn't a mobility, and says nothing of scattering between other states. It's left out where the dopant mixes them strongly with further levels. Levels are from the doped cell's valence edge, and their ranges are over the k-points that were run. The dopant's own are the states with over a quarter of their weight on it, within the energies that were looked at.", "known_error": "For 11 isovalent dopants in tetrahedral hosts and In₂O₃, HSE06's change of gap, with the lattice free, always had the measured sign, and a median error of 0.02 eV, or 18% (15 to 34% in the meta-GGAs). It missed our check on the differences between one host's dopants. In our tests on F in ZnO and Al in Si, a cutoff of 620 eV with finer grids moved the meta-GGAs' change of gap, Fermi level and mass by at most 1%. For Al in 54 atoms of Si, a finer k-mesh moved HSE06's by 3%, 1% and under 1%. The array's shape matters. For 147 dopants in two shapes of cell, scaled to one concentration, r²SCAN's change of gap differed by a median of 0.012 eV (28% of it), and for one in ten by over 0.04 eV, or more than its own size. ", "HSE06, a screened hybrid": {"k_mesh": "3×3×3, through Γ", "spin": "It was run without spin.", "outcome": "It gives no free carriers.", "undoped_gap_eV": 4.151, "gap_change_eV": 0.369, "conduction_edge": {"shift_eV": 0.306, "weight_kept_percent": 82, "on_the_dopant_percent": 1.0}, "valence_edge": {"shift_eV": -0.063, "weight_kept_percent": 63, "on_the_dopant_percent": 1.9, "split_between": [{"shift_eV": -0.063, "weight_percent": 63}, {"shift_eV": 0.03, "weight_percent": 10}]}, "gap_between_the_cell's_filled_and_empty_bands_at_the_k_points_run_eV": 4.349, "conduction_band_at_the_level_that_one_electron_for_each_dopant_would_reach": {"slope_over_the_undoped_band's": 1.0, "with_only_the_seven_nearest_put_down_to_the_array": 0.97, "with_the_array's_own_slowing": 0.91, "weight_kept_percent": 81, "on_the_dopant_percent": 1.6, "mostly_in_its_shell": "d", "on_the_replaced_atom_when_undoped_percent": 4.1}, "scattering_potential_for_electrons_eV_ang3": 36.0, "impurity_bands_in_the_gap": [{"mean_eV": 0.12, "range_eV": [0.07, 0.17], "filled_percent": 100, "on_the_dopant_percent": 7, "on_its_neighbours_percent": 53, "can_hold_electrons": 2}], "energies_looked_at_eV": [-1.1, 8.0], "notes": ["The cell's own gap is narrower than that between these edges, since other states lie between them."]}, "r²SCAN, a meta-GGA": {"k_mesh": "6×6×6, shifted off Γ", "spin": "It was run without spin.", "outcome": "It gives no free carriers.", "undoped_gap_eV": 2.965, "gap_change_eV": 0.386, "conduction_edge": {"shift_eV": 0.318, "weight_kept_percent": 81, "on_the_dopant_percent": 1.1}, "valence_edge": {"shift_eV": -0.067, "weight_kept_percent": 68, "on_the_dopant_percent": 1.5, "split_between": [{"shift_eV": -0.067, "weight_percent": 68}, {"shift_eV": 0.024, "weight_percent": 7}]}, "gap_between_the_cell's_filled_and_empty_bands_at_the_k_points_run_eV": 3.17, "conduction_band_at_the_level_that_one_electron_for_each_dopant_would_reach": {"slope_over_the_undoped_band's": 1.0, "with_only_the_seven_nearest_put_down_to_the_array": 0.97, "with_the_array's_own_slowing": 0.91, "weight_kept_percent": 81, "on_the_dopant_percent": 1.8, "mostly_in_its_shell": "f", "on_the_replaced_atom_when_undoped_percent": 4.0}, "scattering_potential_for_electrons_eV_ang3": 36.0, "impurity_bands_in_the_gap": [{"mean_eV": 0.12, "range_eV": [0.07, 0.18], "filled_percent": 100, "on_the_dopant_percent": 7, "on_its_neighbours_percent": 52, "can_hold_electrons": 2}], "energies_looked_at_eV": [-1.1, 6.9], "notes": ["The cell's own gap is narrower than that between these edges, since other states lie between them."]}, "TASK, a meta-GGA made for band gaps": {"k_mesh": "6×6×6, shifted off Γ", "spin": "It was run without spin.", "outcome": "It gives no free carriers.", "undoped_gap_eV": 4.06, "gap_change_eV": 0.353, "conduction_edge": {"shift_eV": 0.29, "weight_kept_percent": 82, "on_the_dopant_percent": 1.1}, "valence_edge": {"shift_eV": -0.063, "weight_kept_percent": 71, "on_the_dopant_percent": 1.0}, "gap_between_the_cell's_filled_and_empty_bands_at_the_k_points_run_eV": 4.188, "conduction_band_at_the_level_that_one_electron_for_each_dopant_would_reach": {"slope_over_the_undoped_band's": 0.99, "with_only_the_seven_nearest_put_down_to_the_array": 0.97, "with_the_array's_own_slowing": 0.91, "weight_kept_percent": 80, "on_the_dopant_percent": 2.1, "mostly_in_its_shell": "f", "on_the_replaced_atom_when_undoped_percent": 4.1}, "scattering_potential_for_electrons_eV_ang3": 42.0, "impurity_bands_in_the_gap": [{"mean_eV": 0.16, "range_eV": [0.11, 0.23], "filled_percent": 100, "on_the_dopant_percent": 7, "on_its_neighbours_percent": 54, "can_hold_electrons": 2}], "dopant's_own_levels": [{"shell": "f", "lies": "in the conduction band", "mean_eV": 7.73, "range_eV": [7.04, 8.8], "filled_percent": 0, "on_the_dopant_percent": 77}], "energies_looked_at_eV": [-1.1, 7.9], "notes": ["The cell's own gap is narrower than that between these edges, since other states lie between them."]}, "LAK, a meta-GGA made for gaps and bonding": {"k_mesh": "6×6×6, shifted off Γ", "spin": "It was run without spin.", "outcome": "It gives no free carriers.", "undoped_gap_eV": 3.246, "gap_change_eV": 0.396, "conduction_edge": {"shift_eV": 0.33, "weight_kept_percent": 81, "on_the_dopant_percent": 1.0}, "valence_edge": {"shift_eV": -0.066, "weight_kept_percent": 68, "on_the_dopant_percent": 1.4}, "gap_between_the_cell's_filled_and_empty_bands_at_the_k_points_run_eV": 3.46, "conduction_band_at_the_level_that_one_electron_for_each_dopant_would_reach": {"slope_over_the_undoped_band's": 0.99, "with_only_the_seven_nearest_put_down_to_the_array": 0.97, "with_the_array's_own_slowing": 0.91, "weight_kept_percent": 81, "on_the_dopant_percent": 1.9, "mostly_in_its_shell": "f", "on_the_replaced_atom_when_undoped_percent": 4.0}, "scattering_potential_for_electrons_eV_ang3": 35.0, "impurity_bands_in_the_gap": [{"mean_eV": 0.13, "range_eV": [0.07, 0.18], "filled_percent": 100, "on_the_dopant_percent": 7, "on_its_neighbours_percent": 52, "can_hold_electrons": 2}], "energies_looked_at_eV": [-1.1, 7.1], "notes": ["The cell's own gap is narrower than that between these edges, since other states lie between them."]}, "agreement": "The methods agree on the number of free carriers. At the undoped lattice the gap widens in HSE06, r²SCAN, TASK and LAK."}, "run_times": ["PBEsol relaxation of a doped cell in VASP, 12 runs (60 atoms): 270 to 1,028 s each on 8 vCPUs (AMD EPYC, Intel Xeon).", "r²SCAN relaxation of a doped cell in VASP, 3 runs (60 atoms): 1,752 to 2,473 s each on 32 vCPUs (AMD EPYC).", "r²SCAN relaxation of a doped cell in VASP (30 atoms): 852 s on 16 vCPUs (Intel Xeon).", "r²SCAN stress of the doped cell in VASP (30 atoms): 1,106 s on 16 vCPUs (Intel Xeon).", "r²SCAN stress of the undoped cell in VASP (30 atoms): 1,010 s on 16 vCPUs (AMD EPYC).", "r²SCAN bands of the doped cell in VASP (30 atoms): 760 s on 16 vCPUs (Intel Xeon).", "r²SCAN bands of the undoped cell in VASP (30 atoms): 907 s on 16 vCPUs (AMD EPYC).", "TASK bands of the doped cell in VASP (30 atoms): 1,297 s on 16 vCPUs (AMD EPYC).", "TASK bands of the undoped cell in VASP (30 atoms): 1,101 s on 16 vCPUs (AMD EPYC).", "LAK bands of the doped cell in VASP (30 atoms): 1,108 s on 16 vCPUs (AMD EPYC).", "LAK bands of the undoped cell in VASP (30 atoms): 1,104 s on 16 vCPUs (AMD EPYC).", "HSE06 bands of the doped cell in VASP (30 atoms): 6,069 s on 32 vCPUs (AMD EPYC).", "HSE06 bands of the undoped cell in VASP (30 atoms): 2,550 s on 32 vCPUs (AMD EPYC)."]}